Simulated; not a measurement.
{"formula": "K3MnBr5", "space_group": "I4/mcm", "property": "magnetocrystalline anisotropy and orbital moments", "method": {"name": "r²SCAN with spin–orbit coupling, in the projected form, by second variation", "program": "dft", "known_error": "On insulators with first-row d³ or high-spin d⁵ ions in our tests, it missed the measured anisotropy by up to 0.35 meV per magnetic atom. On eight of those in the DFT code, second variation missed by up to 0.13 meV, which was half of that crystal's measured value, and gave the wrong sign for one with a tiny anisotropy. r²SCAN has no unique form for spins that can tilt. On 60 random magnets with small cells, in the DFT code but with older PAW data and coarser k-meshes, the spin–orbit part in its multicollinear form, which we trust less, differed from the projected form's by a median of 21%, and had the other sign for 6. In the projected form, second variation came within 10% of self-consistent runs for 56 of the 58 of those that had both."}, "notes": ["The anisotropy is for 0 K, and includes the dipolar energy. We haven't tested the orbital moments against measurements.", "An element's sites are numbered as they come in the structure.", "The remaining notes are on the crystal's structure and ground state.", "In our tests on five chlorides and bromides, the gap in r²SCAN with a U was up to 1.5 eV too narrow.", "r²SCAN+U+rVV10 can choose the wrong magnetic order, or give one to a crystal that really has none."], "caution": "Some of these results are doubtful; see the notes after them.", "values": {"anisotropy_constant_MJ_per_m3": -0.052, "anisotropy_energy_meV_per_magnetic_atom": -0.092, "easy_plane_at_right_angles_to": "c", "direction_is_clear_of_the_known_error": false, "orbital_moments_μB": {"spins along c": {"Mn": 0.012, "Br2": 0.002}, "spins along a": {"Mn": 0.014, "Br2": 0.002}}}, "structure": {"cell": {"a": 8.697, "c": 15.09}, "sites": [["K", "4a", 0, 0, 0.25], ["K", "8h", 0.1541, 0.6541, 0], ["Mn", "4b", 0, 0.5, 0.25], ["Br", "4c", 0, 0, 0], ["Br", "16l", 0.1575, 0.6575, 0.3533]], "relaxed_in": "r²SCAN+U+rVV10 (U = 1.7 eV on Mn)", "starting_structure": "a calculated one from the Alexandria database"}, "ground_state": {"method": "r²SCAN+U+rVV10", "program": "dft", "energy_above_hull_meV_per_atom": 33, "magnetic_order": "antiferromagnetic"}, "notes_on_the_results": {"notes": ["In the calculated order, spins are opposed in all of the Mn–Mn pairs at 6.15 Å and in all at 7.54 Å. The real crystal's pattern can be another.", "Spin–orbit coupling is added to the collinear state by second variation. In r²SCAN the spin moments within atomic spheres are Mn ±4.33, Br2 ±0.04 μB. This calculation leaves out the U, so its moments and gap differ from the ground state's. Without spin–orbit coupling, and on a rough k-mesh, the gap is about 3.7 eV.", "The spins come out lying in the plane at right angles to c. Along c they cost 0.092 meV per magnetic atom more, so K = −0.052 MJ/m³. In our tests on insulators semilocal functionals have missed by as much as this K, so which direction is easiest is in some doubt.", "In meV per magnetic atom, the energy along a less that along c is made of −0.100 from spin–orbit coupling in second variation and +0.008 from the dipolar fields between the atoms (without a sample's shape). Half the change in each element's spin–orbit energy is K +0.000, Mn −0.038, Br −0.061. That splits what two elements cause together equally between them, and would add up to the first part if second order were exact.", "Orbital moments are means over a site's atoms, projected on orthogonalised (Löwdin) atomic orbitals, in second variation, and positive where parallel to the atom's spin.", "The dipolar part is summed over the spin density of the run without spin–orbit coupling. It leaves out each atom's field on itself, taking an atom to be all the points that lie nearest to it. With touching spheres as the atoms, it would be +0.005 meV per magnetic atom, in place of +0.008.", "In its projected form, r²SCAN sees the spin density only along the direction that is being tested, so a tilt of the spins away from that direction has no exchange field.", "The finest k-mesh has 128 points, with a smearing of 0.05 eV. The directions are compared by their free energies at that smearing. The PAW data and the cutoff, of 528 eV, are the defaults of the DFT code."]}, "run_times": {"this_property": ["r²SCAN single point (18 atoms, 16 k-points, spin-polarised): 16 s on 4 vCPUs (Intel Xeon).", "NumPy and SciPy, dipolar sum over the spin density: 28 s on 4 vCPUs (Intel Xeon).", "r²SCAN single point with force-theorem magnetic anisotropy, continued from the converged state, 2 runs (18 atoms, 16 k-points, spin-polarised): 56 s and 2.0 min (128-point k-mesh for the non-self-consistent bands) on 4 vCPUs (Intel Xeon).", "Together these used 15 vCPU-minutes."]}}